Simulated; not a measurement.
{"formula": "SrAlGeF", "space_group": "P4/nmm", "property": "relaxed structure and formation energy", "method": {"name": "r²SCAN", "program": "dft", "known_error": "On compounds other than oxides and halides in our tests, it missed measured formation enthalpies by 0.06 eV per atom and volumes by 1.6% on average. Its competing phases and elements may have used any of our builds. Put on one zero, their energies agreed within 0.13 meV per atom in nine of ten, but about one magnetic run in fifty ended in another state."}, "notes": ["A learned potential took the relaxation's first steps, and DFT finished it. No distortion of lower symmetry was looked for, except any that an order of spins or orbitals brings, so the crystal may be unstable against one.", "The hull is built from a list of measured and predicted phases of these elements, in the same method. Most of those were relaxed by a learned potential and then loosely by DFT, which in a few left the potential's cell as it was.", "The formation energy is relative to fcc Sr (ferromagnetic in r²SCAN, unlike the real metal; the moments lower that metal by about 8 meV per Sr atom), fcc Al, diamond Ge and F₂ molecules.", "Our list of phases has no other structure of this formula, so none was compared."], "caution": "Some of these results are doubtful; see the notes after them.", "structure": {"origin_choice": 2, "cell": {"a": 4.107, "c": 9.396}, "sites": [["Sr", "2c", 0.25, 0.25, 0.3519], ["Al", "2a", 0.75, 0.25, 0], ["Ge", "2c", 0.25, 0.25, 0.8327], ["F", "2b", 0.75, 0.25, 0.5]], "relaxed_in": "r²SCAN", "before_relaxation": {"source": "a calculated one, made by putting other elements into a structure from the Materials Project or the Crystallography Open Database and relaxing it with the learned potential PET-OMat", "space_group": "P4/nmm", "origin_choice": 2, "cell": {"a": 4.144, "c": 9.537}, "sites": [["Sr", "2c", 0.25, 0.25, 0.3506], ["Al", "2a", 0.75, 0.25, 0], ["Ge", "2c", 0.25, 0.25, 0.8329], ["F", "2b", 0.75, 0.25, 0.5]]}}, "values": {"formation_energy_eV_per_atom": -1.901, "energy_above_hull_meV_per_atom": 0, "cohesive_energy_eV_per_atom": 4.44, "band_gap_eV": 0.0, "states_at_fermi_level_per_eV_per_atom": 0.06, "unenhanced_sommerfeld_coefficient_mJ_per_K2_per_mol_of_atoms": 0.14, "density_g_per_cm3": 4.32, "volume_Å3_per_atom": 19.81, "magnetic_order": "none", "dimensions_of_bonding": 3, "is_polar": false, "nearest_neighbours_Å": {"Sr–F": 2.48, "Al–Ge": 2.59}, "neighbours": {"Sr": "4 F at 2.48 Å and 4 Ge at 3.38 Å", "Al": "4 Ge at 2.59 Å and 4 Al at 2.90 Å", "Ge": "4 Al at 2.59 Å and 4 Sr at 3.38 Å", "F": "4 Sr at 2.48 Å [FSr₄ tetrahedron]"}, "shortest_distances_of_other_pairs_Å": {"Sr–Al": 3.89}, "lowest_mixture_of_other_formulas": [{"formula": "SrAl2Ge2", "space_group": "P-3m1", "share_of_atoms": 0.625, "formation_energy_eV_per_atom": -0.489, "structure_is_from": "the Materials Project"}, {"formula": "SrF2", "space_group": "Fm-3m", "share_of_atoms": 0.375, "formation_energy_eV_per_atom": -4.24, "structure_is_from": "the Materials Project"}], "energy_above_that_mixture_meV_per_atom": -5}, "notes_on_the_results": {"notes": ["The states at the Fermi level are averaged over about 0.1 eV. Its bands overlap so little that this average may be what gives it most of them, so they and the Sommerfeld coefficient are only rough.", "Through its 4 F, Sr shares edges with 4 Sr, and corners with 4 Sr (Sr–F–Sr 112°). That count leaves out Al and Ge.", "No moments survive from a start with parallel spins.", "It has no gap, as the valence and conduction bands overlap, by at least 0.03 eV.", "Its bands, in r²SCAN, touch or overlap only slightly, and that functional can close a real gap."]}, "run_times": {"relaxation_and_ground_state": ["The learned potential PET-MAD, first guess at the structure, which DFT may not use (8 atoms): 21 s on 4 vCPUs (AMD EPYC).", "r²SCAN single point, 4 runs (8 atoms): from 8 s (196 k-points, light settings) to 12 s (576 k-points) on 4 vCPUs (AMD EPYC), summing to 39 s.", "r²SCAN relaxation (8 atoms, 256 k-points, 5 steps): 18 s on 4 vCPUs (AMD EPYC).", "r²SCAN single point with band energies, 3 runs (8 atoms, 294 k-points): from 10 s (bands at 21 k-points) to 18 s (bands at 148 k-points) on 4 vCPUs (AMD EPYC), summing to 41 s.", "r²SCAN single point with band energies (8 atoms, 294 k-points, bands at 433 k-points): 12 s on 16 vCPUs (AMD EPYC).", "Together these used 11 vCPU-minutes."]}}